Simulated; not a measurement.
{"material": "amorphous Zn₆₈Sn₃₂ oxide", "family": "amorphous oxide semiconductors", "design": {"base": "Zn", "second": "Sn", "second_percent": 32, "third": null, "third_percent": 0, "fourth": null, "fourth_percent": 0}, "nominal_atomic_percent": {"O": 56.9, "Sn": 13.79, "Zn": 29.31}, "method": "One cell of this glass, which learned potentials quenched from the melt and DFT then relaxed. One cell's values scatter about the glass's. Springs kept the hot anions from pairing. So fast a quench leaves more disorder than a real glass has, and the composition may really crystallise or unmix. VASP then calculated the cells in r²SCAN+rVV10 at one k-point, without spin. A cell counts as relaxed if no force is over 0.15 eV/Å. A learned potential proposes how the ions follow a strain or a field, and directions in which it slides are pinned. That can leave one cell's modulus a fifth too high. The moduli are Voigt's averages, an upper bound. Neighbours are counted within 1.32 times the cation's usual distance to its three nearest anions, and their means are over the cations. The mean bond length averages each kind of bond's median. The formation energy is from the elements' crystals and molecules, whose runs had their own cutoff and k-meshes, with no correction. The electrons' responses are plain r²SCAN's. The spectrum is of independent electrons on a finer mesh, with the empty bands raised by HSE06's shift. Tauc's line is fitted where α is 30,000 to 200,000 per cm, and no gap is given where it ends well below the cells' lowest transitions. The index is at 633 nm, from ε∞ in a finite field, with that spectrum's dispersion.", "check_against_measurements": {"summary": "Against measurements on dense films and bulk glasses of oxides and oxynitrides, this method's mean error, and its root-mean-square error in a change, were: density 1% low and 5% (45 cases); Young's modulus 18% low and 21% (29 cases); index 1% high and 3% (34 cases); dielectric constant κ 3% low and 37% (76 cases); Tauc gap 13% low and 23% (31 cases, and 1 with no value). Over amorphous materials of all sorts, they were 1% high and 2% for 50 bond lengths, and 1% high and 13% for 53 coordination numbers. No formation energy or thermal conductivity was compared.", "properties": {"density": {"bar": "met", "least_change_taken_as_resolved": "12%"}, "Young's modulus": {"bar": "missed, with an error in a change of 21% (23% among films), against a bar of 11% and 64% for predicting no change", "least_change_taken_as_resolved": "26%"}, "refractive index": {"bar": "missed, with an error in a change of 4.1% among films, against a bar of 3.5% and 19% for predicting no change", "least_change_taken_as_resolved": "7%"}, "dielectric constant κ": {"bar": "missed, with an error in a change of 37% (45% among films), against a bar of 15% and 90% for predicting no change", "least_change_taken_as_resolved": "57%"}, "mean bond length": {"bar": "missed, with an error in a change of 2.7% among films, against a bar of 2% and 22% for predicting no change", "least_change_taken_as_resolved": "4%"}, "mean coordination number": {"bar": "missed, with an error in a change of 13% (15% among films), against a bar of 10% and 69% for predicting no change", "least_change_taken_as_resolved": "17%"}}}, "atoms_in_the_cell": {"O": 57, "Sn": 14, "Zn": 29}, "density_g_per_cm3": 6.238, "youngs_modulus_gpa": 122.004, "mean_coordination": 4.884, "mean_bond_length_angstrom": 2.036, "formation_energy_ev_per_atom": -1.676, "bulk_modulus_gpa": 116.419, "shear_modulus_gpa": 46.027, "failures": [], "structure_from_the_learned_potential": {"cubic_cell_side_angstrom": 10.613, "positions_angstrom": {"O": [[10.37, 1.766, 4.187], [0.357, 1.747, 1.575], [3.551, 5.449, 10.527], [5.106, 2.772, 3.069], [7.027, 10.335, 9.345], [4.415, 2.584, 5.82], [0.58, 4.595, 2.775], [1.033, 7.201, 4.403], [3.279, 10.482, 7.302], [8.54, 10.58, 1.417], [9.833, 9.329, 9.781], [1.265, 0.806, 9.572], [8.812, 4.447, 3.786], [0.13, 7.683, 6.959], [4.824, 5.368, 7.998], [7.59, 10.232, 6.48], [1.633, 10.305, 4.727], [1.545, 2.133, 6.751], [0.666, 4.096, 10.591], [5.652, 2.775, 0.342], [8.285, 3.029, 1.464], [6.568, 5.682, 2.691], [3.32, 5.257, 2.848], [9.326, 2.323, 6.682], [1.643, 6.829, 1.509], [8.388, 6.906, 4.9], [6.723, 8.798, 3.387], [7.562, 1.571, 4.239], [10.44, 5.152, 5.788], [7.424, 4.852, 6.497], [3.847, 8.08, 4.119], [4.613, 0.075, 4.725], [1.696, 5.401, 8.097], [5.195, 5.081, 5.036], [4.367, 8.375, 1.397], [9.406, 9.638, 4.554], [7.122, 7.834, 0.429], [9.503, 7.402, 2.307], [9.968, 6.639, 10.209], [8.886, 4.654, 8.963], [4.334, 0.483, 10.253], [7.986, 7.513, 8.114], [6.23, 2.937, 8.327], [9.368, 1.723, 9.529], [3.159, 0.177, 2.25], [3.355, 2.94, 8.944], [2.851, 2.921, 1.221], [6.36, 5.372, 10.445], [2.439, 2.214, 4.06], [10.153, 10.27, 7.273], [1.882, 8.389, 9.76], [0.464, 9.709, 1.656], [4.642, 7.984, 9.117], [3.063, 7.388, 6.803], [5.8, 7.958, 6.364], [2.555, 4.661, 5.623], [5.884, 0.31, 1.9]], "Sn": [[1.35, 0.773, 3.032], [8.415, 9.519, 8.198], [2.964, 0.97, 5.653], [1.485, 6.296, 6.256], [8.959, 0.778, 5.427], [2.067, 4.843, 1.318], [0.361, 7.969, 0.56], [4.803, 9.467, 3.072], [4.369, 1.634, 1.453], [10.107, 6.023, 3.747], [4.913, 4.152, 9.62], [10.164, 0.441, 0.234], [7.174, 5.264, 4.545], [3.726, 3.84, 4.163]], "Zn": [[2.586, 3.735, 7.373], [0.397, 8.938, 5.394], [5.252, 6.98, 0.368], [9.857, 3.118, 2.709], [4.342, 8.918, 7.252], [9.233, 3.439, 10.451], [8.972, 6.336, 6.791], [8.069, 6.432, 9.927], [2.674, 7.179, 3.045], [6.896, 9.72, 0.568], [7.555, 1.404, 2.311], [0.068, 1.455, 7.989], [6.043, 6.943, 8.025], [4.466, 6.866, 5.449], [3.136, 0.969, 8.827], [3.116, 6.667, 8.866], [7.428, 7.342, 2.259], [1.713, 2.519, 10.323], [5.748, 1.602, 4.646], [8.092, 3.403, 7.727], [6.058, 1.334, 9.358], [3.623, 9.219, 10.427], [7.261, 8.669, 5.241], [9.222, 9.321, 2.721], [0.249, 3.209, 5.549], [6.709, 4.193, 1.477], [0.125, 5.296, 9.11], [5.519, 3.997, 6.764], [0.793, 9.015, 8.302]]}}, "structure_relaxed_by_dft": {"cubic_cell_side_angstrom": 10.597, "positions_angstrom": {"O": [[10.357, 1.749, 4.177], [0.363, 1.755, 1.559], [3.556, 5.448, 10.515], [5.104, 2.768, 3.066], [7.037, 10.326, 9.334], [4.4, 2.57, 5.821], [0.581, 4.583, 2.773], [1.036, 7.186, 4.388], [3.228, 10.444, 7.294], [8.527, 10.572, 1.41], [9.823, 9.313, 9.762], [1.262, 0.79, 9.562], [8.792, 4.433, 3.776], [0.136, 7.681, 6.952], [4.81, 5.359, 7.988], [7.57, 10.232, 6.478], [1.629, 10.285, 4.713], [1.545, 2.13, 6.742], [0.667, 4.094, 10.571], [5.649, 2.763, 0.34], [8.273, 3.022, 1.454], [6.551, 5.671, 2.684], [3.321, 5.255, 2.84], [9.322, 2.331, 6.669], [1.64, 6.821, 1.498], [8.37, 6.889, 4.89], [6.714, 8.786, 3.383], [7.561, 1.581, 4.245], [10.42, 5.146, 5.78], [7.403, 4.836, 6.487], [3.834, 8.08, 4.131], [4.606, 0.076, 4.726], [1.697, 5.392, 8.079], [5.18, 5.067, 5.021], [4.34, 8.348, 1.414], [9.373, 9.612, 4.556], [7.099, 7.825, 0.426], [9.486, 7.394, 2.299], [9.947, 6.617, 10.214], [8.88, 4.661, 8.924], [4.331, 0.476, 10.238], [7.978, 7.495, 8.105], [6.219, 2.929, 8.313], [9.351, 1.734, 9.507], [3.156, 0.175, 2.245], [3.348, 2.936, 8.94], [2.849, 2.922, 1.221], [6.359, 5.357, 10.43], [2.429, 2.207, 4.049], [10.14, 10.271, 7.254], [1.884, 8.369, 9.745], [0.466, 9.702, 1.659], [4.641, 7.976, 9.108], [3.061, 7.376, 6.795], [5.798, 7.95, 6.357], [2.538, 4.648, 5.608], [5.872, 0.304, 1.902]], "Sn": [[1.346, 0.767, 3.017], [8.408, 9.496, 8.181], [2.957, 0.96, 5.645], [1.482, 6.29, 6.242], [8.955, 0.776, 5.43], [2.064, 4.841, 1.315], [0.355, 7.965, 0.559], [4.796, 9.454, 3.074], [4.362, 1.632, 1.451], [10.09, 6.013, 3.734], [4.91, 4.145, 9.608], [10.143, 0.447, 0.227], [7.16, 5.252, 4.537], [3.711, 3.831, 4.152]], "Zn": [[2.589, 3.729, 7.361], [0.4, 8.918, 5.374], [5.227, 6.956, 0.379], [9.84, 3.102, 2.702], [4.332, 8.91, 7.236], [9.221, 3.457, 10.432], [8.954, 6.299, 6.795], [8.051, 6.42, 9.922], [2.684, 7.18, 3.024], [6.876, 9.708, 0.569], [7.533, 1.405, 2.313], [0.078, 1.474, 7.981], [6.038, 6.932, 8.015], [4.464, 6.853, 5.441], [3.141, 0.966, 8.808], [3.114, 6.661, 8.844], [7.412, 7.33, 2.251], [1.705, 2.508, 10.311], [5.751, 1.603, 4.658], [8.076, 3.386, 7.713], [6.064, 1.333, 9.354], [3.618, 9.203, 10.418], [7.271, 8.661, 5.235], [9.199, 9.312, 2.72], [0.252, 3.213, 5.533], [6.695, 4.176, 1.484], [0.129, 5.298, 9.088], [5.502, 3.991, 6.749], [0.812, 9.021, 8.28]]}}, "run_times": ["melt and quench on the learned potential PET-MAD-S 1.6 (with VASP's single points, to correct its pressure), 6 runs (100 to 102 atoms): 2,672 to 4,658 s each on 16 vCPUs (AMD EPYC).", "r²SCAN+rVV10 relaxation in VASP, 6 runs (100 to 102 atoms): 658 to 2,275 s each on 16 vCPUs (AMD EPYC, Intel Xeon).", "r²SCAN response to a field in VASP, 4 runs (100 to 102 atoms): 1,503 to 3,755 s each on 16 vCPUs (AMD EPYC, Intel Xeon).", "r²SCAN+rVV10 force constants in VASP, 4 runs (100 to 102 atoms): 1,561 to 2,780 s each on 16 vCPUs (AMD EPYC, Intel Xeon).", "r²SCAN+rVV10 elastic constants in VASP, 6 runs (100 to 102 atoms): 2,212 to 3,782 s each on 16 vCPUs (AMD EPYC, Intel Xeon).", "HSE06 levels in VASP, 4 runs (100 to 102 atoms): 199 to 347 s each on 16 vCPUs (AMD EPYC, Intel Xeon).", "r²SCAN optical spectrum in VASP, 4 runs (100 to 102 atoms): 1,325 to 2,244 s each on 16 vCPUs (AMD EPYC, Intel Xeon)."]}